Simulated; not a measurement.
{"formula": "V3Ga", "space_group": "Cmcm", "property": "magnetic ordering temperature, exchange couplings and magnons", "method": {"name": "r²SCAN linear response, with a classical Monte Carlo", "program": "The DFT code and UppASD 6.0.2"}, "notes": ["The spins are turned slightly, with all the electrons free to relax, and the energy is mapped on E = −Σ J e·e over pairs of unit vectors, so a positive J favours parallel spins.", "The model leaves out anisotropy, which can hold a collinear order against a small gain.", "The Curie–Weiss temperature is much rougher than an ordering temperature, and can have the wrong sign where couplings compete.", "A coupling's neighbours are the number of such pairs that an atom of its first site has, on average.", "An element's sites are numbered as they come in the structure.", "The remaining notes are on the crystal's structure and ground state.", "r²SCAN can give a metal moments that are too large, or that the real one lacks, and can choose the wrong order."], "caution": "Some of these results are doubtful; see the notes after them.", "values": {"neel_temperature_K": null, "mean_field_temperature_K": null, "curie_weiss_temperature_K": -174, "model_keeps_the_order": false, "magnon_bandwidth_meV": null, "mean_spins_by_hirshfeld_partitioning_μB": {"V2": 0.82}, "chief_couplings": [{"pair": "V2–V2", "distance_Å": 2.85, "neighbours": 1, "spins": "opposed", "J_meV": -11.6}, {"pair": "V2–V2", "distance_Å": 2.85, "neighbours": 2, "spins": "parallel", "J_meV": -5.4}, {"pair": "V2–V2", "distance_Å": 2.9, "neighbours": 1, "spins": "opposed", "J_meV": -10.6}, {"pair": "V2–V2", "distance_Å": 3.31, "neighbours": 2, "spins": "opposed", "J_meV": -4.0}, {"pair": "V2–V2", "distance_Å": 4.04, "neighbours": 2, "spins": "opposed", "J_meV": -4.1}, {"pair": "V2–V2", "distance_Å": 4.07, "neighbours": 2, "spins": "opposed", "J_meV": 5.5}, {"pair": "V2–V2", "distance_Å": 4.29, "neighbours": 2, "spins": "parallel", "J_meV": 4.7}, {"pair": "V2–V2", "distance_Å": 4.38, "neighbours": 4, "spins": "parallel", "J_meV": 4.7}, {"pair": "V2–V2", "distance_Å": 5.15, "neighbours": 2, "spins": "opposed", "J_meV": -6.3}]}, "structure": {"cell": {"a": 5.756, "b": 8.804, "c": 4.288}, "sites": [["V", "4c", 0, 0.1321, 0.25], ["V", "8g", 0.2479, 0.3929, 0.25], ["Ga", "4c", 0, 0.6533, 0.25]], "relaxed_in": "r²SCAN", "starting_structure": "a calculated one from the Open Quantum Materials Database"}, "ground_state": {"method": "r²SCAN", "program": "dft", "energy_above_hull_meV_per_atom": 29, "magnetic_order": "antiferromagnetic"}, "notes_on_the_results": {"notes": ["The state that began with all its spins parallel has lost its moments, and lies 14 meV per spin above this order in r²SCAN, which is far less than parallel spins do in the model. So its spins don't follow the model, and none of these values can be relied on.", "In this calculation it is a metal. The spins of V2 are given the atoms' own moments, by Hirshfeld's partitioning, since the DFT code's figure for the moment that turns with each is much smaller, or of the other sign. The magnons depend on that choice, and are rough.", "All of one atom's couplings add up to: V2 +56.9 meV. In such a sum each counts as positive where it favours this order. The model fades them out between 12 and 24 Å, and each sum is of the faded ones, though the chief couplings are given whole. In the model, parallel spins lie 51 meV per spin above this order, with the structure held.", "Cooled in UppASD, the model ends in another collinear order, 17 meV per spin below this order. That gain is 37.9% of the cooled state's energy. In that state the V2–V2 pairs at 2.85 Å that are parallel in this order have a mean cosine of −1.00, and the V2–V2 pairs at 4.07 Å that are opposed in this order have a mean cosine of +1.00.", "In a classical Monte Carlo (UppASD) the cooled state orders at 288 K, against 354 K in mean field. Since that state isn't the collinear order that was calculated, neither of its temperatures is given as a value. Couplings from small turns may not hold so far from the calculated order, so they suggest only that turning some spins would lower it. Moments this small change their size as they turn, which the model leaves out, so the temperatures may be wrong by a factor of two or more.", "The response is on a k-mesh of 1,000 points, with a smearing of 0.1 eV.", "A metal's distant couplings converge slowly. In our test on 142 metals of up to 16 atoms, by the force theorem, a k-mesh 1.5 times as fine, with the couplings faded out by 36 Å, changed the mean-field temperature by a median 1%. It changed those stiffnesses and magnon speeds that we would give as values by a median 3%, and one in ten by over 14%, and it reversed the order's stability against small turns in 9 of the metals.", "The remaining notes are on the crystal's structure and ground state.", "The crystal lies 29 meV per atom above another structure of this formula, one from our own calculations in space group Fm-3m."]}, "run_times": {"this_property": ["r²SCAN single point (8 atoms, 175 k-points, spin-polarised, light settings): 12 s on 4 vCPUs (AMD EPYC).", "r²SCAN single point with exchange couplings (8 atoms, 1,000 k-points, spin-polarised): 11 min on 16 vCPUs (Intel Xeon).", "UppASD, classical Heisenberg Monte Carlo temperature scan with the model's ground state (4 spins and 4,284 couplings per cell, supercells of some thousands of spins): 12 min on 4 vCPUs (AMD EPYC).", "Together these used 3.8 vCPU-hours."]}}